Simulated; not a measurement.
{"formula": "MgZn2Ga6", "space_group": "C2/c", "property": "electric field gradients and quadrupole couplings", "method": {"name": "r²SCAN", "program": "dft", "known_error": "In our tests on 74 crystals, 83 quadrupole couplings of various elements lay typically 10% from the measured ones, and within 25% four times in five, though small ones can be far off."}, "notes": ["The gradients are for atoms at rest. Vzz is the tensor's principal value of largest size. A coupling is the size of eQVzz/h, for the isotope's tabulated quadrupole moment Q (Stone, IAEA, INDC(NDS)-0833, 2021). A site's number counts its element's sites in the structure's order."], "caution": "Some of these results are doubtful; see the notes after them.", "structure": {"cell": {"a": 11.269, "b": 12.065, "c": 5.422, "beta": 118.4}, "sites": [["Mg", "4e", 0, 0.144, 0.25], ["Zn", "8f", 0.2168, 0.4457, 0.355], ["Ga", "8f", 0.0195, 0.3899, 0.5282], ["Ga", "8f", 0.1249, 0.0988, 0.8725], ["Ga", "8f", 0.2324, 0.2664, 0.7238]], "relaxed_in": "r²SCAN", "starting_structure": "a calculated one from the Alexandria database"}, "values": {"sites": {"Mg": {"Vzz_1e21_V_per_m2": 0.76, "asymmetry": 0.67, "isotope": "25Mg", "quadrupole_coupling_size_MHz": 3.68, "highest_NQR_line_MHz": 1.03}, "Zn": {"Vzz_1e21_V_per_m2": -4.69, "asymmetry": 0.62, "isotope": "67Zn", "quadrupole_coupling_size_MHz": 13.8, "highest_NQR_line_MHz": 3.89}, "Ga1": {"Vzz_1e21_V_per_m2": -6.9, "asymmetry": 0.87, "Vzz_axis": "towards a neighbouring Ga", "isotope": "69Ga", "quadrupole_coupling_size_MHz": 28.5, "highest_NQR_line_MHz": 16.0}, "Ga2": {"Vzz_1e21_V_per_m2": -5.43, "asymmetry": 0.67, "Vzz_axis": "at 13° to its shortest bond (to Ga)", "isotope": "69Ga", "quadrupole_coupling_size_MHz": 22.5, "highest_NQR_line_MHz": 12.1}, "Ga3": {"Vzz_1e21_V_per_m2": -3.33, "asymmetry": 0.69, "Vzz_axis": "at 20° to its shortest bond (to Ga)", "isotope": "69Ga", "quadrupole_coupling_size_MHz": 13.8, "highest_NQR_line_MHz": 7.4}}}, "ground_state": {"method": "r²SCAN", "program": "dft", "energy_above_hull_meV_per_atom": 89, "magnetic_order": "none"}, "notes_on_the_results": {"notes": ["By Löwdin's projections, Ga1's p orbital along the axis of Vzz holds 0.83 electrons, and the two across it 0.69 each on average; Ga2's p orbital along the axis of Vzz holds 0.91 electrons, and the two across it 0.83 each on average; Ga3's p orbital along the axis of Vzz holds 0.86 electrons, and the two across it 0.73 each on average. These counts move charge from anions to cations, so they compare only between sites with like neighbours, and to about 0.03 electron. In our tests an imbalance of under 0.2 electron followed the gradient poorly.", "At Mg and Zn, a coarser mesh of k-points may change the gradient by up to a quarter, or by 0.04 × 10²¹ V/m² where it is small.", "Where the asymmetry is near 1, Vzz's sign and axis say little."]}, "run_times": {"this_property": ["r²SCAN single point with electric field gradients, 2 runs (18 atoms): 32 s (288 k-points) and 63 s (576 k-points) on 16 vCPUs (Intel Xeon).", "r²SCAN single point (18 atoms, 288 k-points): 51 s on 16 vCPUs (Intel Xeon).", "Together these used 39 vCPU-minutes."]}}